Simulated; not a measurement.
{"film": "amorphous Nb₂O₅", "guest": "Mo", "method": "Plane-wave PAW DFT in our DFT code, at Γ, in fixed periodic cells with one added atom of the guest. Many starts were proposed by a learned potential, and r²SCAN found every structure here, with a cutoff of 330 eV, coarse grids and a held total spin. Energies are single points at those structures, with a free spin and the program's search for lower electronic states, in r²SCAN, r²SCAN+rVV10 and PBEsol at 570 eV, and in HSE06 and DD-PBE0 at 510 eV. (The cutoffs are smooth, and the program's warnings quote their upper ends, 10% higher.) Another method may prefer another site, spin or path than r²SCAN's. DD-PBE0 is PBE0 with 1/ε∞ of exact exchange, here 0.21. A full shell with a wide gap was tested for a magnetic state only in r²SCAN. There is no spin–orbit coupling, and no thermal or zero-point term. A cell's highest filled and lowest empty Kohn–Sham levels are given where they lie at the guest, shifted for its images, which can put them outside the gap.", "cells": "The film is modelled by 6 periodic cells, with no surface, which were chosen from 8 for a low energy and a wide gap. First the learned potential PET-MAD-S 1.6 quenched them from the melt at a median rate of about 60 K/ps, with springs to keep hot anions from pairing. r²SCAN, in an earlier build of our DFT code, then aged each by keeping whichever of over 100 local disturbances lowered it, and r²SCAN+rVV10 relaxed it to zero stress. This record uses 2 of them.", "check_against_measurements": "We found no measured energy of solution or charge level to check these against. Ten ions' bonds in silica, two silicate glasses and As₂Se₃ were a mean of 3.7% from those in X-ray absorption, and mostly too long, which missed our mark of 3%. The measured ions have compensating charges nearby, which these lack, and six are in a glass of another composition.", "known_errors": "Cells scatter by a median 0.14 eV, and in 10 trials another seed's first search moved the stablest energy by a mean of 0.15 eV (each about 6% of a typical one), and at worst by 0.65 eV. In cells four times as large, 9 energies at charge +1 moved by a mean of 0.02 eV (about 1%), 16 at +2 by 0.10 eV (2%), and 10 at higher charges by 0.25 eV (5%), and at worst by 0.53 eV. About a tenth of charged sites have a potential that is centred away from the guest, and can be further off. VASP's r²SCAN, at the same structures, differed from 21 energies of solution by a mean of 0.04 eV (1.5%). A search twice as hard found a site over 0.1 eV lower for 16 of 81 charges, and ended that much higher for 3. Real films have rarer and deeper sites, and other defects, than a few small cells do, and their density may differ.", "film_alone": {"atoms_in_a_cell": {"Nb": 30, "O": 75}, "density_g_per_cm3": 4.68, "r²SCAN_permittivity_at_Γ_as_a_median_of_three_cells": {"static": 28.26, "optical": 4.8}, "gap_at_Γ_eV": {"r²SCAN": 3.12, "r²SCAN+rVV10": 3.12, "PBEsol": 2.72, "HSE06": 4.12, "DD-PBE0": 4.53}}, "definitions": "An energy of solution is that of moving one atom from its own crystal (bcc Mo, relaxed in each semilocal method on a dense mesh), or from the vacuum, to the lowest site found in a cell. Any electrons go to or from the middle of that method's gap. A real contact sets another Fermi level, and each eV higher adds the charge × 1 eV, so a negative energy needn't mean that the metal dissolves. A charge is the whole cell's, and needn't be the guest's oxidation state. Its images are corrected by Kumagai and Oba's scheme. Charges from 0 to +6 were tried. A learned potential relaxed over 100 starts in a cell, in its voids and its bonds, and at each charge r²SCAN relaxed the lowest few and some others. In cell 1 r²SCAN also started from low sites found there for Au, Ir and W. In cell 2 r²SCAN also started from low sites found there for W and Fe. The guest replaces no atom, so a slow reaction with the film could end lower. A charge has values only if r²SCAN leaves no loose electron, hole or spin in the film in at least half of the cells, though the film's own bonds may take up or give a pair of electrons. A level under 0 or over the gap lies in a band. Two of the film's atoms count as bonded up to 0.33 Å over their covalent radii's sum, unless both are Si, Ge, B or P and they share two or more N, O or C neighbours. A bond is listed as broken or made only if their distance also changes by over 0.5 Å, and a metal's contacts with metals, Si or Ge aren't listed.", "stablest_charge_at_mid-gap": {"r²SCAN": "+6", "r²SCAN+rVV10": "+6", "PBEsol": "+6", "HSE06": "+6", "DD-PBE0": "+6"}, "its_mean_energy_of_solution_eV": {"from_its_crystal": {"r²SCAN": -5.96, "r²SCAN+rVV10": -6.04, "PBEsol": -5.28}, "from_the_free_atom": {"r²SCAN": -11.58, "r²SCAN+rVV10": -12.02, "PBEsol": -12.39, "HSE06": -12.0, "DD-PBE0": -11.94}}, "references'_moments_μB": {"the_free_atom": 6.0}, "mean_charge_levels_over_the_valence_edge_eV": {"r²SCAN": {"+6/+5": 2.5, "+5/+4": 2.61, "+4/+3": 2.62, "+3/+1": 2.71, "+1/0": 2.88}, "r²SCAN+rVV10": {"+6/+5": 2.49, "+5/+3": 2.6, "+3/+1": 2.7, "+1/0": 2.87}, "PBEsol": {"+6/+3": 2.29, "+3/+1": 2.33, "+1/0": 2.58}, "HSE06": {"+6/+4": 3.09, "+4/+1": 3.4, "+1/0": 3.82}, "DD-PBE0": {"+6/+4": 3.29, "+4/+1": 3.57, "+1/0": 3.95}}, "methods_agree_on": {"the_stablest_charge": true, "the_sign_from_its_crystal": true, "the_sign_from_the_free_atom": true}, "by_charge": {"0": {"mean_from_its_crystal_eV": {"r²SCAN": 0.68, "r²SCAN+rVV10": 0.58, "PBEsol": 0.67}, "mean_from_the_free_atom_eV": {"r²SCAN": -4.93, "r²SCAN+rVV10": -5.41, "PBEsol": -6.45, "HSE06": -4.16, "DD-PBE0": -4.29}, "r²SCAN_lowest_sites": {"cell 1": {"from_its_crystal_eV": 0.72, "film's_bonds_changed": {"broken": {"Nb–O": 3}, "made": {"Nb–O": 1}}, "neighbours_Å": "O 2.04, O 2.07, O 2.07, O 2.08, O 2.13, O 2.17, Nb 2.55, Nb 2.64", "guest's_Bader_charge_e": 1.57, "cell's_moment_μB": 0, "highest_filled_level": {"over_the_film's_valence_edge_eV": 2.32, "share_on_the_guest": 0.33}, "atoms_within_3.6_Å_of_the_guest_xyz": "O -1.68 1.04 -0.51; O 0.52 1.91 0.63; O -0.86 -1.75 -0.69; O 0.79 0.63 -1.82; O 1.52 -1.37 0.57; O -1.09 -0.64 1.77; Nb 2.02 0.75 1.37; Nb -0.15 -2.31 1.27; Nb 2.38 -0.60 -1.19; Nb -1.25 2.77 0.33; O -1.55 1.77 2.31; O 3.33 0.60 -0.03; O 1.33 0.39 3.17; O 1.51 -1.81 -2.56; Nb -0.04 1.68 -3.11; O -3.38 -0.82 -0.72"}, "cell 2": {"from_its_crystal_eV": 0.65, "film's_bonds_changed": {"broken": {"Nb–O": 6}, "made": {"Nb–O": 6}}, "neighbours_Å": "O 2.04, O 2.06, O 2.14, O 2.16, O 2.19, O 2.19, Nb 2.72", "guest's_Bader_charge_e": 1.72, "cell's_moment_μB": 2.0, "guest's_Hirshfeld_moment_μB": 0.88, "atoms_within_3.6_Å_of_the_guest_xyz": "O -1.95 0.46 0.36; O 1.07 0.21 -1.76; O 1.79 -1.10 0.41; O 0.64 1.95 0.66; O -1.08 -1.63 -0.99; O 0.06 -0.18 2.19; Nb 0.41 -2.13 1.64; Nb -2.27 -0.14 -1.50; Nb 0.54 1.63 2.59; O -1.93 1.65 -2.16; O -1.65 -2.29 1.88"}}}, "+1": {"mean_from_its_crystal_eV": {"r²SCAN": -0.64, "r²SCAN+rVV10": -0.74, "PBEsol": -0.56}, "mean_from_the_free_atom_eV": {"r²SCAN": -6.25, "r²SCAN+rVV10": -6.72, "PBEsol": -7.67, "HSE06": -5.92, "DD-PBE0": -5.98}, "r²SCAN_lowest_sites": {"cell 1": {"from_its_crystal_eV": -0.47, "charge_correction_in_that_eV": 0.08, "film's_bonds_changed": {"broken": {"Nb–O": 2}, "made": {"Nb–O": 1}}, "neighbours_Å": "O 2.01, O 2.05, O 2.05, O 2.09, O 2.12, O 2.16, Nb 2.57", "guest's_Bader_charge_e": 1.72, "cell's_moment_μB": 1.0, "guest's_Hirshfeld_moment_μB": 0.75, "highest_filled_level": {"over_the_film's_valence_edge_eV": 2.18, "share_on_the_guest": 0.33}, "atoms_within_3.6_Å_of_the_guest_xyz": "O -1.63 1.05 -0.54; O -0.80 -1.75 -0.69; O 0.59 1.86 0.64; O 0.94 0.59 -1.76; O -1.05 -0.62 1.74; O 1.66 -1.32 0.44; Nb 0.01 -2.25 1.25; Nb 2.11 0.73 1.39; Nb -1.17 2.78 0.32; Nb 2.70 -0.71 -1.35; O -1.48 1.80 2.27; O 3.25 0.66 -0.13; O 1.43 0.34 3.15; O -3.31 -0.80 -0.74; Nb 0.17 1.64 -3.08; O 1.59 -1.81 -2.54; O -0.53 3.12 -1.70"}, "cell 2": {"from_its_crystal_eV": -0.81, "charge_correction_in_that_eV": 0.08, "film's_bonds_changed": {"broken": {"Nb–O": 3}, "made": {"Nb–O": 6}}, "neighbours_Å": "O 2.04, O 2.06, O 2.07, O 2.09, O 2.14, O 2.18, Nb 2.60, Nb 2.65", "guest's_Bader_charge_e": 1.82, "cell's_moment_μB": 1.0, "guest's_Hirshfeld_moment_μB": 0.77, "highest_filled_level": {"over_the_film's_valence_edge_eV": 2.38, "share_on_the_guest": 0.5}, "atoms_within_3.6_Å_of_the_guest_xyz": "O 1.82 -0.92 -0.03; O -0.24 -1.05 1.76; O -1.96 0.59 0.31; O 0.64 1.87 0.68; O 0.18 0.46 -2.09; O -1.23 -1.54 -0.93; Nb -1.89 0.37 -1.75; Nb 0.02 0.89 2.50; O -0.23 -3.52 0.60"}}}, "+2": {"mean_from_its_crystal_eV": {"r²SCAN": -1.73, "r²SCAN+rVV10": -1.82, "PBEsol": -1.43}, "mean_from_the_free_atom_eV": {"r²SCAN": -7.34, "r²SCAN+rVV10": -7.81, "PBEsol": -8.55, "HSE06": -7.04, "DD-PBE0": -7.09}, "r²SCAN_lowest_sites": {"cell 1": {"from_its_crystal_eV": -1.47, "charge_correction_in_that_eV": 0.21, "film's_bonds_changed": {"broken": {"Nb–O": 2}, "made": {"Nb–O": 1}}, "neighbours_Å": "O 1.98, O 2.05, O 2.06, O 2.08, O 2.10, O 2.11, Nb 2.62", "guest's_Bader_charge_e": 1.88, "cell's_moment_μB": 2.0, "guest's_Hirshfeld_moment_μB": 1.34, "highest_filled_level": {"over_the_film's_valence_edge_eV": 1.85, "share_on_the_guest": 0.55}, "atoms_within_3.6_Å_of_the_guest_xyz": "O -1.58 1.04 -0.57; O -0.77 -1.77 -0.69; O 0.67 1.85 0.60; O 0.99 0.52 -1.75; O -0.94 -0.68 1.75; O 1.63 -1.25 0.49; Nb 0.06 -2.34 1.19; Nb 2.20 0.76 1.36; Nb -1.10 2.79 0.29; O -1.38 1.76 2.25; Nb 2.83 -0.73 -1.44; O 3.30 0.62 -0.17; O -3.26 -0.81 -0.80; O 1.50 0.32 3.10; Nb 0.26 1.59 -3.09; O 1.66 -1.85 -2.55; O -0.46 3.10 -1.71"}, "cell 2": {"from_its_crystal_eV": -1.99, "charge_correction_in_that_eV": 0.1, "film's_bonds_changed": {"broken": {"Nb–O": 27}, "made": {"Nb–O": 29}}, "neighbours_Å": "O 1.85, O 1.86, O 2.01, O 2.01, O 2.29", "guest's_Bader_charge_e": 2.08, "cell's_moment_μB": 0, "highest_filled_level": {"over_the_film's_valence_edge_eV": 2.52, "share_on_the_guest": 0.36}, "atoms_within_3.6_Å_of_the_guest_xyz": "O 0.88 1.44 -0.76; O 0.10 0.27 1.84; O -0.70 -1.55 -1.06; O -1.76 0.79 -0.56; O 2.09 -0.78 0.50; Nb 1.16 -2.36 -0.51; O 0.08 -2.84 1.09; O 2.38 2.02 1.39; Nb 3.06 0.24 1.68; O -1.06 1.77 -2.86; Nb 1.60 3.16 -0.36"}}}, "+3": {"mean_from_its_crystal_eV": {"r²SCAN": -2.92, "r²SCAN+rVV10": -3.02, "PBEsol": -2.48}, "mean_from_the_free_atom_eV": {"r²SCAN": -8.54, "r²SCAN+rVV10": -9.01, "PBEsol": -9.6, "HSE06": -8.36, "DD-PBE0": -8.38}, "r²SCAN_lowest_sites": {"cell 1": {"from_its_crystal_eV": -2.55, "charge_correction_in_that_eV": 0.34, "film's_bonds_changed": {"broken": {"Nb–O": 5}, "made": {"Nb–O": 6}}, "neighbours_Å": "O 1.88, O 1.90, O 2.09, O 2.10, O 2.13, O 2.25", "guest's_Bader_charge_e": 2.19, "cell's_moment_μB": 1.0, "guest's_Hirshfeld_moment_μB": 0.88, "highest_filled_level": {"over_the_film's_valence_edge_eV": 2.03, "share_on_the_guest": 0.56}, "atoms_within_3.6_Å_of_the_guest_xyz": "O 0.01 1.83 0.42; O 0.85 -0.73 1.53; O -1.91 -0.35 0.76; O -0.89 -1.49 -1.17; O 1.76 0.47 -1.11; O -0.79 1.12 -1.78; Nb 0.47 -0.07 -2.67; Nb -0.45 2.94 -1.08; Nb -2.79 -1.69 -0.74; O 1.33 -1.76 -2.58; Nb 3.49 -0.09 -0.48"}, "cell 2": {"from_its_crystal_eV": -3.3, "charge_correction_in_that_eV": 0.24, "film's_bonds_changed": {"broken": {"Nb–O": 27}, "made": {"Nb–O": 29}}, "neighbours_Å": "O 1.83, O 1.84, O 1.99, O 2.03, O 2.30", "guest's_Bader_charge_e": 2.22, "cell's_moment_μB": 1.0, "guest's_Hirshfeld_moment_μB": 0.74, "highest_filled_level": {"over_the_film's_valence_edge_eV": 2.01, "share_on_the_guest": 0.47}, "atoms_within_3.6_Å_of_the_guest_xyz": "O 0.06 0.25 1.81; O 0.87 1.42 -0.79; O -1.75 0.77 -0.58; O -0.65 -1.58 -1.09; O 2.09 -0.83 0.47; Nb 1.23 -2.48 -0.54; O 0.07 -2.79 1.06; O 2.38 1.98 1.35; Nb 3.07 0.21 1.65; O -1.04 1.76 -2.89; Nb 1.63 3.14 -0.39"}}}, "+4": {"mean_from_its_crystal_eV": {"r²SCAN": -3.98, "r²SCAN+rVV10": -4.03, "PBEsol": -3.25}, "mean_from_the_free_atom_eV": {"r²SCAN": -9.59, "r²SCAN+rVV10": -10.02, "PBEsol": -10.36, "HSE06": -9.95, "DD-PBE0": -9.89}, "r²SCAN_lowest_sites": {"cell 1": {"from_its_crystal_eV": -3.48, "charge_correction_in_that_eV": 0.73, "film's_bonds_changed": {"broken": {"Nb–O": 2}}, "neighbours_Å": "O 1.66, O 2.03, O 2.07, O 2.08, O 2.15, O 2.34", "guest's_Bader_charge_e": 2.33, "cell's_moment_μB": 0, "highest_filled_level": {"over_the_film's_valence_edge_eV": 1.41, "share_on_the_guest": 0.44}, "atoms_within_3.6_Å_of_the_guest_xyz": "O -0.34 -1.26 -1.02; O 1.92 0.35 -0.56; O -1.85 -0.15 0.92; O -0.56 1.67 -1.10; O 0.44 -0.52 2.04; O -0.05 1.85 1.42; Nb 1.11 1.37 -2.12; O -0.32 -2.90 1.29; Nb -1.29 2.91 0.42; Nb -1.10 -1.78 2.58; Nb 0.04 1.04 3.31; O -2.38 0.23 -2.66"}, "cell 2": {"from_its_crystal_eV": -4.48, "charge_correction_in_that_eV": 0.42, "film's_bonds_changed": {"broken": {"Nb–O": 17}, "made": {"Nb–O": 15}}, "neighbours_Å": "O 1.86, O 1.89, O 1.95, O 2.04, O 2.05", "guest's_Bader_charge_e": 2.42, "cell's_moment_μB": 2.0, "guest's_Hirshfeld_moment_μB": 1.4, "highest_filled_level": {"over_the_film's_valence_edge_eV": 1.9, "share_on_the_guest": 0.51}, "atoms_within_3.6_Å_of_the_guest_xyz": "O -1.83 -0.02 -0.33; O 0.75 -1.72 -0.28; O 0.61 1.83 0.28; O 0.83 0.52 -1.79; O -0.05 -0.48 1.99; Nb 0.96 2.57 -1.67; O 2.77 -0.63 1.57; O -1.34 -2.66 1.28; O -1.05 2.21 -2.23; Nb 0.21 -3.32 0.57; O 1.17 1.47 3.03; O -1.34 2.73 1.87; O -2.88 -0.40 2.08"}}}, "+5": {"mean_from_its_crystal_eV": {"r²SCAN": -5.03, "r²SCAN+rVV10": -5.1, "PBEsol": -4.26}, "mean_from_the_free_atom_eV": {"r²SCAN": -10.64, "r²SCAN+rVV10": -11.09, "PBEsol": -11.38, "HSE06": -10.93, "DD-PBE0": -10.88}, "r²SCAN_lowest_sites": {"cell 1": {"from_its_crystal_eV": -4.64, "charge_correction_in_that_eV": 0.82, "film's_bonds_changed": {"broken": {"Nb–O": 10}, "made": {"Nb–O": 7}}, "neighbours_Å": "O 1.66, O 1.88, O 2.01, O 2.04, O 2.10", "guest's_Bader_charge_e": 2.56, "cell's_moment_μB": 1.0, "guest's_Hirshfeld_moment_μB": 0.76, "highest_filled_level": {"over_the_film's_valence_edge_eV": 1.4, "share_on_the_guest": 0.55}, "atoms_within_3.6_Å_of_the_guest_xyz": "O -0.89 -0.91 -1.06; O 1.58 -0.89 0.52; O 1.12 0.94 -1.38; O -0.46 -0.59 1.90; O -0.75 1.75 0.89; O -2.76 -0.31 0.89; O -1.11 2.42 -1.65; Nb -0.77 1.12 2.98; O 2.58 2.14 0.60; Nb -2.13 -1.69 2.13; Nb 0.31 2.10 -2.76"}, "cell 2": {"from_its_crystal_eV": -5.41, "charge_correction_in_that_eV": 0.56, "film's_bonds_changed": {"broken": {"Nb–O": 27}, "made": {"Nb–O": 30}}, "neighbours_Å": "O 1.76, O 1.77, O 1.81, O 1.88, O 2.67", "guest's_Bader_charge_e": 2.66, "cell's_moment_μB": 1.0, "guest's_Hirshfeld_moment_μB": 0.4, "atoms_within_3.6_Å_of_the_guest_xyz": "O 0.29 0.06 1.74; O -1.60 0.66 -0.38; O 1.12 1.16 -0.82; O -0.21 -1.62 -0.94; O 2.35 -1.20 0.38; O -0.82 1.45 -2.82; O 0.50 3.12 1.25; O 0.53 -3.22 0.98; O 2.70 1.63 1.32; Nb 1.79 -2.90 -0.56; Nb 2.01 2.86 -0.41"}}}, "+6": {"mean_from_its_crystal_eV": {"r²SCAN": -5.96, "r²SCAN+rVV10": -6.04, "PBEsol": -5.28}, "mean_from_the_free_atom_eV": {"r²SCAN": -11.58, "r²SCAN+rVV10": -12.02, "PBEsol": -12.39, "HSE06": -12.0, "DD-PBE0": -11.94}, "r²SCAN_lowest_sites": {"cell 1": {"from_its_crystal_eV": -5.33, "charge_correction_in_that_eV": 0.99, "film's_bonds_changed": {"broken": {"Nb–O": 16}, "made": {"Nb–O": 12}}, "neighbours_Å": "O 1.68, O 1.79, O 1.90, O 2.06, O 2.10, O 2.32", "guest's_Bader_charge_e": 2.84, "cell's_moment_μB": 0, "atoms_within_3.6_Å_of_the_guest_xyz": "O -0.06 1.68 -0.01; O -0.71 -0.31 1.61; O 1.86 -0.06 0.38; O -0.19 -0.14 -2.05; O -1.81 -0.97 -0.45; O 0.43 -2.27 -0.21; Nb -1.58 -2.84 -0.24; O -2.63 1.15 -1.60; Nb -2.26 -0.47 -2.52; Nb 3.15 1.32 0.64"}, "cell 2": {"from_its_crystal_eV": -6.6, "charge_correction_in_that_eV": 0.78, "film's_bonds_changed": {"broken": {"Nb–O": 27}, "made": {"Nb–O": 29}}, "neighbours_Å": "O 1.72, O 1.75, O 1.78, O 1.84", "guest's_Bader_charge_e": 2.79, "cell's_moment_μB": 0, "atoms_within_3.6_Å_of_the_guest_xyz": "O -1.59 0.61 -0.26; O 0.40 -0.06 1.71; O 1.15 1.10 -0.81; O -0.12 -1.63 -0.84; O 2.49 -1.31 0.39; O -0.80 1.46 -2.77; O 0.52 3.06 1.25; O 2.72 1.58 1.32; O 0.62 -3.32 0.98; Nb 1.88 -2.94 -0.57; Nb 2.07 2.85 -0.39; O -1.54 3.20 -0.48"}}}}, "doubts": ["Some of these results are doubtful; see the notes after them."], "notes_on_the_results": {"doubts": ["At charge 0 in cell 2, in r²SCAN, r²SCAN+rVV10, PBEsol, HSE06 and DD-PBE0, an electron lies in the film, away from the guest.", "At charge 0 in cell 2, the program questions the state or energy in HSE06 and DD-PBE0 (gap_may_close).", "At charge 0 in cell 2, the film ends 0.42 eV lower in r²SCAN once the guest is taken out again, and that gain isn't counted.", "At charge +2 in cell 2, the state in HSE06 has opposite spins on different atoms, but the structure was found without spin.", "At charge +2, the cells' sites rank quite differently in HSE06 and DD-PBE0 than in r²SCAN, so the mean there is probably too high, and its levels unsure.", "At charge +5, the cells' sites rank quite differently in HSE06 than in r²SCAN, so the mean there is probably too high, and its levels unsure.", "At charge +6, the cells' sites rank quite differently in HSE06 than in r²SCAN, so the mean there is probably too high, and its levels unsure."]}, "run_times": ["the guest's starting places, by geometry alone, 2 runs: 7 to 10 s each on 4 vCPUs (AMD EPYC).", "relaxations with a learned potential, and not DFT, 28 runs (106 atoms): 3 to 39 s each on one shared H100.", "relaxations at each charge, in r²SCAN at the searches' cutoff, in our DFT code, 2 runs (106 atoms): 4,349 to 4,875 s each on 16 vCPUs (AMD EPYC).", "relaxations at each charge, in r²SCAN at the searches' cutoff, in our DFT code, 17 runs (106 atoms): 119 to 11,325 s each on 4 vCPUs (AMD EPYC, AMD EPYC 9755, Intel Xeon).", "relaxations of the film with the guest taken out, in r²SCAN at the searches' cutoff, in our DFT code, 10 runs (105 atoms): 220 to 2,428 s each on 4 vCPUs (AMD EPYC 9755).", "single points in r²SCAN, with the search for lower states, in our DFT code, 11 runs (105 atoms): 110 to 689 s each on 8 vCPUs (AMD EPYC 9755).", "single points in r²SCAN, then r²SCAN+rVV10, then PBEsol, with the search for lower states, in our DFT code, 16 runs (105 to 106 atoms): 90 to 1,021 s each on 8 vCPUs (AMD EPYC, AMD EPYC 9755, Intel Xeon).", "single points in HSE06, then DD-PBE0, with the search for lower states, in our DFT code, 2 runs (105 atoms): 14 to 19 s each on one H200.", "single points in HSE06, then DD-PBE0, with the search for lower states, in our DFT code, 14 runs (106 atoms): 17 to 65 s each on one H100.", "the free atom in r²SCAN, in our DFT code (1 atoms): 24 s on 8 vCPUs (AMD EPYC).", "the free atom in r²SCAN+rVV10, in our DFT code (1 atoms): 32 s on 8 vCPUs (AMD EPYC).", "the free atom in PBEsol, in our DFT code (1 atoms): 15 s on 8 vCPUs (AMD EPYC).", "the free atom in HSE06, in our DFT code (1 atoms): 23 s on 8 vCPUs (AMD EPYC).", "the free atom in DD-PBE0, in our DFT code (1 atoms): 33 s on 8 vCPUs (AMD EPYC).", "the guest's own crystal, relaxed in r²SCAN, in our DFT code (1 atoms): 11 s on 8 vCPUs (AMD EPYC).", "the guest's own crystal, relaxed in r²SCAN+rVV10, in our DFT code (1 atoms): 14 s on 8 vCPUs (AMD EPYC).", "the guest's own crystal, relaxed in PBEsol, in our DFT code (1 atoms): 8 s on 8 vCPUs (AMD EPYC)."]}